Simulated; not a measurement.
{"formula": "PbBi2S4", "space_group": "Pnma", "property": "effective masses", "method": {"name": "r²SCAN+rVV10 without spin–orbit coupling or phonons, as the bare bands' conductivity masses, averaged over each edge's carriers at 300 K", "program": "The DFT code and BoltzTraP2 26.3.1", "known_error": "Without spin–orbit coupling, masses in compounds of Tl, Pb, Bi, Po or At can be far off, and in our tests on two lead chalcogenides were about four times the measured ones or more."}, "notes": ["A carrier's mass is the harmonic mean over directions.", "The distance to the next band is the least at one k-point, among the states within 0.1 eV of the edge.", "Spin–orbit coupling on its heavy atoms can change the masses markedly.", "Spin–orbit coupling splits a degenerate valence top, and can make the holes' density-of-states mass lighter.", "Coordinates of k are in the reciprocal axes of the conventional cell.", "The remaining notes are on the crystal's structure and ground state.", "The ground state's band edges weren't searched for again with spin–orbit coupling, so its gap with that may be too wide. The ground state's two gaps alone don't show whether spin–orbit coupling has inverted the bands.", "Without spin–orbit coupling, the gap in r²SCAN+rVV10 of a compound of Pb, Bi or Po can be far wider than the real one, as it is in PbTe and Bi₂Te₃.", "With spin–orbit coupling a gap in r²SCAN+rVV10 is usually too narrow, unless the bands are inverted, so it needn't be nearer the real one than the gap without."], "structure": {"cell": {"a": 11.846, "b": 4.062, "c": 14.552}, "sites": [["Pb", "4c", 0.2426, 0.25, 0.1532], ["Bi", "4c", 0.0699, 0.25, 0.8924], ["Bi", "4c", 0.0943, 0.25, 0.3978], ["S", "4c", 0.0146, 0.25, 0.2139], ["S", "4c", 0.0587, 0.25, 0.5904], ["S", "4c", 0.2653, 0.25, 0.8006], ["S", "4c", 0.3433, 0.25, 0.5148]], "relaxed_in": "r²SCAN+rVV10", "starting_structure": "a measured one from the Crystallography Open Database"}, "values": {"electron_mass_mₑ": 0.28, "electron_masses_by_direction_mₑ": {"along b": 0.21, "along c": 0.27, "along a": 0.41}, "electron_density_of_states_mass_mₑ": 0.43, "effective_density_of_conduction_states_at_300_K_per_cm3": 7.1e+18, "conduction_bottom_at": "near k = (0.39, 0, 0)", "distance_to_the_next_conduction_band_eV": 0.0, "hole_mass_mₑ": 0.68, "hole_masses_by_direction_mₑ": {"along c": 0.38, "along b": 0.82, "along a": 1.9}, "hole_density_of_states_mass_mₑ": 1.7, "effective_density_of_valence_states_at_300_K_per_cm3": 5.6e+19, "valence_top_at": "zone-boundary point k = (0, 0.5, 0)", "distance_to_the_next_valence_band_eV": 0.0}, "ground_state": {"method": "r²SCAN+rVV10", "program": "dft", "energy_above_hull_meV_per_atom": 0, "magnetic_order": "none"}, "notes_on_the_results": {"notes": ["Two bands meet at the valence top, to within 5 meV.", "The remaining notes are on the crystal's structure and ground state.", "An estimate puts this formula's other structure higher. It rests on a stored DFT result in the DFT code's r²SCAN, shifted by a fit to the scale of the DFT code's r²SCAN+rVV10. Only the shift depends on a structure that a learned potential relaxed."]}, "run_times": {"this_property": ["r²SCAN+rVV10 single point with band energies, 6 runs (28 atoms, 12 k-points): from 12 s (bands at 24 k-points) to 2.1 min (bands at 320 k-points) on 16 vCPUs (AMD EPYC), summing to 7.4 min.", "r²SCAN+rVV10 single point with band energies (28 atoms, 12 k-points, bands at 2 k-points): 17 s on 4 vCPUs (AMD EPYC).", "BoltzTraP2, band interpolation and Boltzmann transport (28 atoms, 7 bands, 625 irreducible k-points): 7 s on 4 vCPUs (Intel Xeon).", "Together these used 2.0 vCPU-hours."]}}